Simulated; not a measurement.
{"material": "amorphous Ti₀.₆Zn₀.₄O₁.₃₇N₀.₁₅ on GaN", "family": "amorphous insulators on GaN and silicon carbide", "design": {"channel": "GaN", "host": "Ti", "guest": "Zn", "share": 0.4, "nitrogen": 0.1}, "what": "one cell of amorphous Ti₀.₆Zn₀.₄O₁.₃₇N₀.₁₅", "formula": "Ti27Zn18N6O63", "method": "Quenched from the melt with the learned potential PET-MAD, which also gave the vibrations, and relaxed with its cell in r²SCAN (our DFT code). The gap with vibrations is from one snapshot, so its difference from the gap at rest is noisy. A gap is at Γ. It passes over one filled level for every 20 anions, and up to as many empty ones that are spread over fewer than ten atoms. The optical permittivity is from r²SCAN in VASP.", "check_against_measurements": {"summary": "Barriers for holes were compared with 18 photoemission values from three groups, mostly of simple oxides on GaN. A change of insulator within one group's values was 0.63 eV off, against 1.03 eV for predicting no change, but among the metal oxides alone it was hardly better than predicting no change. Barriers for electrons failed the same check (1.6 eV off, no better than no change), and oxynitrides, the interface's own dipole and the other properties are unchecked.", "properties": {"barrier for holes": {"bar": "missed, with an error in a change of 0.63 eV, where 0.5 was allowed and predicting no change gives 1.03", "least_change_taken_as_resolved": "0.65 eV"}}, "failed": {"barrier for electrons": "an error in a change of 1.63 eV, against a bar of 0.50 and 1.60 for predicting no change"}}, "known_limit": "Against 12 measured cases on GaN and SiC, ten of this method's conduction edges were within about 0.8 eV, as often high as low. MgO's was about 3 eV too low, and that of an oxide of Al and Ti 1.5 eV too high. So a change in the barrier for electrons between insulators was no better than predicting none.", "caveats": ["By our own rule, a cell is partly crystallised if its cations' strongest Bragg peak is over half a perfect crystal's. Glassy ones have 0.15 to 0.4 of it, and some lie between.", "The hybrid's gaps of these glasses can miss those of real films by about 2 eV either way. Silica's is 9.9 eV against a measured 8.9 (Afanas'ev and Stesmans, 2000), and MgO's barriers on GaN are 2.3 eV for holes and 0.1 for electrons, against a measured 1.2 and 2.8 (Supardan and colleagues, 2019)."], "quench_ps": 14.4, "partly_crystallised": false, "density_g_cm3": 4.037, "optical_permittivity_zz": 4.788, "gap_ev": {"r2scan": 3.003, "hse06": 4.191, "dielectric_dependent_pbe0": 4.569, "dielectric_dependent_pbe0_with_vibrations": 4.258}, "cations": {"Ti": {"anions_around": 5.185, "median_bond_angstrom": 1.924}, "Zn": {"anions_around": 4.111, "median_bond_angstrom": 1.986}}, "largest_force_left_ev_angstrom": 0.026, "structure_from_learned_potential": {"lattice_angstrom": [[11.302, 0.0, 0.0], [0.0, 11.302, 0.0], [0.0, 0.0, 11.302]], "sites_fractional": [["O", 0.5362, 0.0887, 0.8679], ["O", 0.0079, 0.1788, 0.3625], ["Zn", 0.0202, 0.3719, 0.604], ["Ti", 0.9399, 0.8682, 0.9063], ["Ti", 0.4243, 0.791, 0.81], ["O", 0.2987, 0.3301, 0.0895], ["O", 0.2414, 0.6996, 0.7675], ["Ti", 0.4701, 0.6519, 0.0335], ["Ti", 0.5084, 0.4995, 0.5415], ["O", 0.7125, 0.4186, 0.4905], ["Ti", 0.8781, 0.6854, 0.1794], ["N", 0.8113, 0.3627, 0.2528], ["O", 0.9905, 0.5049, 0.8794], ["Ti", 0.6818, 0.2427, 0.2572], ["Ti", 0.8161, 0.4862, 0.3776], ["Ti", 0.9872, 0.6322, 0.5398], ["Zn", 0.8319, 0.8659, 0.6493], ["N", 0.1106, 0.8645, 0.9628], ["Ti", 0.1544, 0.7563, 0.3171], ["O", 0.9504, 0.5451, 0.2609], ["O", 0.7317, 0.1877, 0.4141], ["O", 0.4397, 0.8145, 0.649], ["Zn", 0.2864, 0.0411, 0.6372], ["Ti", 0.8787, 0.1214, 0.4344], ["O", 0.0894, 0.3936, 0.1812], ["O", 0.223, 0.5558, 0.2519], ["O", 0.1618, 0.6015, 0.0083], ["Ti", 0.7465, 0.2995, 0.5973], ["O", 0.5565, 0.8357, 0.3764], ["Zn", 0.1069, 0.0398, 0.9587], ["O", 0.325, 0.9487, 0.8167], ["O", 0.5618, 0.3726, 0.9042], ["Zn", 0.5219, 0.0312, 0.1304], ["O", 0.8946, 0.2363, 0.5697], ["O", 0.2007, 0.8841, 0.6197], ["Zn", 0.6778, 0.4975, 0.1479], ["Ti", 0.6934, 0.7236, 0.4047], ["N", 0.2767, 0.1673, 0.2927], ["O", 0.7805, 0.8077, 0.2424], ["O", 0.6533, 0.9505, 0.0628], ["O", 0.8703, 0.7511, 0.0227], ["O", 0.0267, 0.7492, 0.2074], ["O", 0.8322, 0.6445, 0.4672], ["Ti", 0.2051, 0.7599, 0.0406], ["Zn", 0.1638, 0.8536, 0.7929], ["O", 0.6174, 0.2061, 0.6522], ["O", 0.5562, 0.8612, 0.8521], ["O", 0.7542, 0.1215, 0.8848], ["N", 0.3519, 0.1872, 0.7231], ["O", 0.1138, 0.0978, 0.1216], ["Zn", 0.0462, 0.0357, 0.2594], ["Ti", 0.0705, 0.9317, 0.5321], ["Zn", 0.8484, 0.1531, 0.0195], ["O", 0.59, 0.3537, 0.1701], ["Zn", 0.2133, 0.5074, 0.5588], ["O", 0.8971, 0.9808, 0.0488], ["O", 0.2233, 0.1625, 0.9275], ["O", 0.0125, 0.9989, 0.8093], ["O", 0.957, 0.458, 0.4613], ["Ti", 0.6661, 0.9792, 0.8981], ["Ti", 0.4205, 0.8029, 0.292], ["O", 0.9173, 0.0089, 0.5582], ["Ti", 0.8779, 0.6159, 0.9105], ["O", 0.965, 0.7306, 0.8226], ["O", 0.3654, 0.5696, 0.5612], ["O", 0.5683, 0.4851, 0.6848], ["O", 0.3901, 0.0991, 0.0509], ["O", 0.7347, 0.6006, 0.2747], ["N", 0.0711, 0.5374, 0.6553], ["O", 0.7839, 0.3453, 0.7449], ["O", 0.1362, 0.0934, 0.5591], ["O", 0.5836, 0.6195, 0.4567], ["Ti", 0.1434, 0.5658, 0.81], ["Ti", 0.7948, 0.9581, 0.1706], ["Ti", 0.2222, 0.483, 0.1111], ["Zn", 0.5504, 0.873, 0.5448], ["O", 0.0503, 0.2733, 0.7449], ["O", 0.1035, 0.9089, 0.3748], ["Ti", 0.4076, 0.0914, 0.3439], ["Zn", 0.9967, 0.1209, 0.6884], ["O", 0.751, 0.5831, 0.8233], ["Ti", 0.3719, 0.0914, 0.8723], ["O", 0.7134, 0.8324, 0.535], ["Ti", 0.0932, 0.483, 0.3401], ["O", 0.2369, 0.4452, 0.8207], ["O", 0.5369, 0.1499, 0.2717], ["O", 0.3821, 0.5259, 0.0658], ["Ti", 0.2602, 0.1748, 0.1219], ["Zn", 0.2166, 0.2804, 0.7955], ["O", 0.4803, 0.6361, 0.8491], ["Ti", 0.9235, 0.4065, 0.1419], ["O", 0.6128, 0.579, 0.0141], ["N", 0.108, 0.6349, 0.4274], ["Zn", 0.3028, 0.7355, 0.58], ["O", 0.9843, 0.7937, 0.5856], ["O", 0.428, 0.0695, 0.5117], ["O", 0.8752, 0.0069, 0.3037], ["O", 0.4538, 0.3411, 0.5128], ["Zn", 0.4679, 0.3662, 0.0507], ["O", 0.1662, 0.3781, 0.45], ["O", 0.8483, 0.5392, 0.0683], ["O", 0.9161, 0.3036, 0.0126], ["Ti", 0.4634, 0.2093, 0.6016], ["Zn", 0.9267, 0.3476, 0.8444], ["Ti", 0.6, 0.5223, 0.8421], ["O", 0.4073, 0.9584, 0.2484], ["O", 0.2573, 0.7917, 0.1921], ["O", 0.4919, 0.7128, 0.181], ["Zn", 0.6436, 0.241, 0.8341], ["O", 0.309, 0.7688, 0.4068], ["O", 0.7453, 0.1331, 0.1615], ["O", 0.7913, 0.8986, 0.8162], ["O", 0.3563, 0.7727, 0.977], ["Zn", 0.1681, 0.2073, 0.4208]]}, "structure_after_r2scan": {"lattice_angstrom": [[11.472, -0.087, 0.185], [-0.087, 11.579, 0.393], [0.185, 0.393, 11.046]], "sites_fractional": [["O", 0.5228, 0.1107, 0.89], ["O", 0.9959, 0.171, 0.3748], ["Zn", 0.056, 0.3722, 0.589], ["Ti", 0.9173, 0.8918, 0.8997], ["Ti", 0.4252, 0.8099, 0.8244], ["O", 0.3071, 0.3164, 0.0781], ["O", 0.2366, 0.693, 0.7631], ["Ti", 0.4589, 0.6543, 0.0392], ["Ti", 0.5097, 0.5039, 0.545], ["O", 0.7257, 0.4044, 0.4861], ["Ti", 0.8899, 0.6802, 0.1704], ["N", 0.8196, 0.3599, 0.2483], ["O", 0.981, 0.5324, 0.8478], ["Ti", 0.6862, 0.2412, 0.2611], ["Ti", 0.8307, 0.4745, 0.3734], ["Ti", 0.0094, 0.6129, 0.5177], ["Zn", 0.8638, 0.8173, 0.6294], ["N", 0.1022, 0.8583, 0.9582], ["Ti", 0.1555, 0.7718, 0.3213], ["O", 0.9646, 0.5363, 0.2419], ["O", 0.7277, 0.1778, 0.4181], ["O", 0.4426, 0.8217, 0.6546], ["Zn", 0.2807, 0.0507, 0.6462], ["Ti", 0.8683, 0.1071, 0.4491], ["O", 0.0893, 0.3828, 0.155], ["O", 0.2343, 0.5243, 0.217], ["O", 0.1489, 0.6039, 0.9975], ["Ti", 0.749, 0.2909, 0.607], ["O", 0.5659, 0.8132, 0.3819], ["Zn", 0.1027, 0.0259, 0.9722], ["O", 0.3233, 0.9564, 0.8147], ["O", 0.5676, 0.3892, 0.9162], ["Zn", 0.5095, 0.0392, 0.1388], ["O", 0.8751, 0.1947, 0.5921], ["O", 0.1979, 0.8905, 0.6296], ["Zn", 0.6806, 0.5034, 0.145], ["Ti", 0.7136, 0.709, 0.3938], ["N", 0.2711, 0.1594, 0.2937], ["O", 0.7934, 0.7999, 0.2407], ["O", 0.6449, 0.962, 0.0876], ["O", 0.8779, 0.7518, 0.0144], ["O", 0.04, 0.7471, 0.1942], ["O", 0.8529, 0.6315, 0.4518], ["Ti", 0.1796, 0.751, 0.0525], ["Zn", 0.1675, 0.8425, 0.7991], ["O", 0.608, 0.2204, 0.6673], ["O", 0.5425, 0.8856, 0.8765], ["O", 0.7393, 0.139, 0.8998], ["N", 0.3454, 0.2004, 0.7305], ["O", 0.0977, 0.1018, 0.1241], ["Zn", 0.0257, 0.0405, 0.266], ["Ti", 0.0774, 0.9319, 0.5302], ["Zn", 0.853, 0.1598, 0.0184], ["O", 0.5962, 0.3614, 0.1815], ["Zn", 0.2327, 0.5198, 0.5113], ["O", 0.8901, 0.9825, 0.0579], ["O", 0.2149, 0.1538, 0.9307], ["O", 0.9927, 0.0235, 0.8302], ["O", 0.966, 0.4455, 0.4597], ["Ti", 0.6533, 0.0011, 0.9186], ["Ti", 0.425, 0.7994, 0.3077], ["O", 0.9248, 0.9787, 0.5627], ["Ti", 0.8716, 0.6348, 0.8937], ["O", 0.927, 0.7702, 0.7884], ["O", 0.375, 0.5817, 0.5545], ["O", 0.5643, 0.5, 0.6922], ["O", 0.3668, 0.0772, 0.063], ["O", 0.7525, 0.5942, 0.2656], ["N", 0.1043, 0.531, 0.6404], ["O", 0.789, 0.3544, 0.7404], ["O", 0.1329, 0.0946, 0.5661], ["O", 0.6042, 0.6021, 0.4476], ["Ti", 0.1449, 0.5606, 0.8031], ["Ti", 0.7877, 0.9588, 0.183], ["Ti", 0.2231, 0.4626, 0.0655], ["Zn", 0.5739, 0.8228, 0.5589], ["O", 0.054, 0.2824, 0.739], ["O", 0.1112, 0.9241, 0.3678], ["Ti", 0.4041, 0.0946, 0.3505], ["Zn", 0.0021, 0.1292, 0.6908], ["O", 0.7453, 0.5968, 0.8173], ["Ti", 0.3628, 0.0921, 0.8808], ["O", 0.7328, 0.7982, 0.5348], ["Ti", 0.1093, 0.4707, 0.307], ["O", 0.2128, 0.4337, 0.8765], ["O", 0.5318, 0.1556, 0.2664], ["O", 0.3828, 0.5188, 0.0465], ["Ti", 0.2488, 0.1679, 0.1223], ["Zn", 0.213, 0.2845, 0.8053], ["O", 0.4854, 0.6582, 0.8507], ["Ti", 0.9249, 0.4095, 0.1259], ["O", 0.6062, 0.5933, 0.0194], ["N", 0.1241, 0.6164, 0.3943], ["Zn", 0.306, 0.7392, 0.5962], ["O", 0.0193, 0.7702, 0.5462], ["O", 0.4149, 0.0936, 0.5193], ["O", 0.8618, 0.9979, 0.3194], ["O", 0.4541, 0.3553, 0.5155], ["Zn", 0.4723, 0.3676, 0.0701], ["O", 0.1738, 0.3722, 0.4375], ["O", 0.8493, 0.545, 0.0545], ["O", 0.914, 0.3127, 0.9988], ["Ti", 0.459, 0.2219, 0.6077], ["Zn", 0.9308, 0.3656, 0.8285], ["Ti", 0.5954, 0.5397, 0.8494], ["O", 0.4141, 0.9555, 0.2759], ["O", 0.2566, 0.7934, 0.1966], ["O", 0.4735, 0.7075, 0.1898], ["Zn", 0.6329, 0.2581, 0.8469], ["O", 0.3006, 0.7734, 0.4194], ["O", 0.7527, 0.1389, 0.1689], ["O", 0.7706, 0.9207, 0.8484], ["O", 0.3392, 0.7633, 0.9792], ["Zn", 0.1609, 0.2035, 0.4179]]}, "run_times": ["r²SCAN and HSE06 on the channel's crystal in our DFT code (4 atoms): 11 s on 16 vCPUs (Intel Xeon).", "melt, quench and vibrations of the glass with PET-MAD, 6 runs (114 atoms): 2,360 to 2,569 s each on 4 vCPUs (AMD EPYC).", "r²SCAN relaxation of the glass in our DFT code, 6 runs (114 atoms): 377 to 679 s each on 16 vCPUs (Intel Xeon).", "levels of the glass in our DFT code, once with HSE06 and twice with dielectric-dependent PBE0, 6 runs (114 atoms): 500 to 1,072 s each on 16 vCPUs (Intel Xeon).", "melt and quench of the insulator on the channel with PET-MAD, 10 runs (298 atoms): 1,181 to 2,015 s each on 16 vCPUs (AMD EPYC).", "r²SCAN relaxation of the stack in our DFT code, 10 runs (388 atoms): 506 to 1,009 s each on 16 vCPUs (Intel Xeon)."]}